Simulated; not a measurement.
{"formula": "K5AgO2S", "space_group": "P4/mmm", "property": "point defect", "of": {"defect": "S vacancy"}, "method": {"name": "DD-RSH-CAM supercell at one k-point, with the atoms held where r²SCAN+rVV10 left them after a search in PBEsol, and corrected for its size", "program": "VASP 6.6.1, with our DFT code for the band gap and the permittivities, and pydefect 0.10.1 for the correction", "known_error": "Seven anion vacancies' levels were 0.2 eV from measured ones on average."}, "notes": ["Charges from +2 to 0 were calculated, in a supercell of 54 atoms whose images lie 11.6 Å apart. There, at one mean-value k-point, away from Γ, VASP relaxed six defect structures with PBEsol, and then, with r²SCAN+rVV10, the best at each charge that the defect held. A relaxation stops, often at its first step in the second functional, once it is predicted to gain under 4 meV more in the first or 8 meV in the second, and that gain is counted. One that runs out of steps may have up to 50 meV left. The size correction (after Kumagai and Oba) uses a static permittivity of 7.2 to 8.4 by axis.", "In our tests on nine oxides of Zn, Cd or main-group metals, DD-RSH-CAM's gap was always wider than the measured one, by 0.7 eV on average. So this gap may be too wide, and levels may lie nearer one edge or both than is given.", "The remaining notes are on the crystal's structure and ground state.", "r²SCAN+rVV10 puts Cu's and Ag's filled d levels too high, so such a compound's gap is typically 0.6 to 1.1 eV too narrow, and can close."], "caution": "Some of these results are doubtful; see the notes after them.", "values": {"host_band_gap_eV": 4.7, "stable_charges": [2, 1, 0], "further_charges_may_be_stable": true, "transition_levels": [{"charges": "+2/+1", "above_valence_band_eV": 2.63, "below_conduction_band_eV": 2.07}, {"charges": "+1/0", "above_valence_band_eV": 3.59, "below_conduction_band_eV": 1.11}]}, "structure": {"cell": {"a": 5.166, "c": 9.114}, "sites": [["K", "1a", 0, 0, 0], ["K", "4i", 0, 0.5, 0.2394], ["Ag", "1b", 0, 0, 0.5], ["O", "2g", 0, 0, 0.2803], ["S", "1c", 0.5, 0.5, 0]], "relaxed_in": "r²SCAN+rVV10", "starting_structure": "a calculated one from the Open Quantum Materials Database"}, "ground_state": {"method": "r²SCAN+rVV10", "program": "our DFT code", "energy_above_hull_meV_per_atom": 33, "magnetic_order": "none"}, "notes_on_the_results": {"notes": ["VASP then ran DD-RSH-CAM on three of the defect's structures and on the perfect cell, with the atoms held. Those are the states that were stable in r²SCAN or might become so, and the hybrid hasn't tested any other charge. The valence-band top is the perfect cell's highest level, moved by r²SCAN's step from its k-point to the true top, and the gap of 4.7 eV is DD-RSH-CAM's by our DFT code. DD-RSH-CAM's share of exact exchange falls from 100% at short range to 34% at long range, which is the inverse of the crystal's electronic permittivity, and is half way between at 0.4 Å.", "As the Fermi level rises through the gap, the defect's charge goes from +2 to +1, then 0. (+2/+1) lies 2.63 eV above the valence-band top and 2.07 eV below the conduction-band bottom. (+1/0) lies 3.59 eV above the valence-band top and 1.11 eV below the conduction-band bottom. No negative state was found to be stable in the gap.", "Counting from the valence-band top, the study from r²SCAN+rVV10's energies, in HSE06's gap of 2.9 eV, has (+2/+1) at 1.22 eV; (+1/0) at 2.12 eV. That puts (+2/+1) 1.72 eV and (+1/0) 0.81 eV below HSE06's conduction-band bottom.", "At a charge of +2, its 12 nearest K (at first 3.38 to 3.65 Å away) move by 0.1 to 0.6 Å outwards. At a charge of +1, with one unpaired electron, its 12 nearest K (at first 3.38 to 3.65 Å away) move by up to 0.5 Å outwards. At a charge of 0, its 12 nearest K (at first 3.38 to 3.65 Å away) move by up to 0.3 Å outwards and 0.1 Å inwards.", "No run was made at a negative charge, since the search stops where PBEsol shows no level of the defect's own for more electrons, so such a state isn't ruled out."]}, "run_times": {"this_property": ["Our DFT code, r²SCAN DFPT permittivity and Born charges with their ground state (9 atoms, 64 k-points, further k-points of its own for the field's response): 16 s on 4 vCPUs (Intel Xeon 6975P-C).", "Our DFT code, RPA@r²SCAN dielectric matrix at one q-point with its ground state (9 atoms, 4 k-points, 1,015 empty bands, 150 eV screening cutoff): 44 s on 16 vCPUs (Intel Xeon).", "Our DFT code, DD-RSH-CAM single point (9 atoms, 75 k-points): 37 s on 16 vCPUs (Intel Xeon).", "Our DFT code, DD-RSH-CAM's screened stand-in single point with band energies (9 atoms, 75 k-points, bands at 3 k-points): 75 s on 16 vCPUs (Intel Xeon).", "Our DFT code, r²SCAN single point, 2 runs (9 atoms): 5 s (75 k-points) and 7 s (150 k-points) on 4 vCPUs.", "Our DFT code, r²SCAN single point with band energies, 3 runs (9 atoms): from 5 s (75 k-points, bands at 22 k-points) to 15 s (75 k-points, bands at 45 k-points) on 4 vCPUs (Intel Xeon), summing to 34 s.", "Our DFT code, HSE06 single point with band energies (9 atoms, 75 k-points, bands at 3 k-points): 51 s on 16 vCPUs (Intel Xeon).", "Our DFT code, r²SCAN DFPT Γ-point phonons, permittivity and Born charges with their ground state (9 atoms, 64 k-points, further k-points of its own for the field's response): 59 s on 4 vCPUs (Intel Xeon Platinum 8488C).", "pydefect, finite-size charge corrections, 8 runs: 2 to 3 s each on 4 vCPUs, summing to 18 s.", "Its runs, timed or not, include those on the perfect crystal, and the semilocal search for the defect's structures."]}}